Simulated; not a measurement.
{"formula": "Sr3ZnIrO6", "space_group": "C2/c", "property": "core-level shift in X-ray photoemission", "of": {"line": "Sr 3d", "reference": "strontium, in space group 225"}, "method": {"name": "r²SCAN without spin–orbit coupling, with a core electron taken out of one atom in a supercell of 88 atoms, and the valence electrons relaxed (ΔSCF). Our own script subtracts the reference crystal's result", "program": "VASP 6.6.1, with our DFT code and pydefect 0.10.1 for a charged supercell's images", "known_error": "Our only tests on magnets were ten lines of Fe, Co, Ni, NiO, Co₃Sn₂S₂, CuBi₂O₄ and VN (to which r²SCAN gives moments), of which divalent Cu's lay 1.5 eV below the measured one, and the others from 0.7 below to 0.4 above, while in ionic oxides without moments most lines were about 1 eV too high."}, "notes": ["The hole leaves the supercell charged. The screening part includes a correction of +0.31 eV for its periodic images, with the electrons' permittivity of 5.4 to 8.6 that our DFT code gives in PBEsol+U.", "Counted from the valence band's top, as the known error's measurements of such crystals are too, a shift tells as much of that top as of the atom's charge. Counted from the Fermi level, as most spectra are, the line would lie higher by up to that top's real distance from the conduction band. The top is r²SCAN's, whose error differs between kinds of state, so a small shift between two crystals with unlike tops may be the functional's.", "A positive shift is a higher binding energy than the reference's. The initial-state part is from the level's depth in the ground state, and the screening part is positive where the hole is screened less well than in the reference. Satellites, vibrations and surfaces are left out.", "The level's depth is from the crystal's own cell, and the screening part from two runs of the supercell with the same settings, with the hole and without. There the hole's atom is a species of its own, and the others may have softer PAW files.", "The reference was calculated at its measured structure.", "The remaining notes are on the crystal's structure and ground state.", "The ground state's two gaps alone don't show whether spin–orbit coupling has inverted the bands.", "The magnetic orders were compared without spin–orbit coupling, which is strong on Ir, and can change which is lowest.", "r²SCAN can choose the wrong magnetic order, or give one to a crystal that really has none."], "caution": "Some of these results are doubtful; see the notes after them.", "values": {"binding_energy_shift_eV": null, "counted_from": "the valence band's top", "reference_counted_from": "the Fermi level"}, "structure": {"cell": {"a": 9.481, "b": 9.604, "c": 6.592, "beta": 92.91}, "sites": [["Sr", "4e", 0, 0.1135, 0.25], ["Sr", "8f", 0.1804, 0.4316, 0.3852], ["Zn", "4e", 0, 0.7463, 0.25], ["Ir", "4c", 0.25, 0.25, 0], ["O", "8f", 0.0564, 0.3447, 0.0268], ["O", "8f", 0.1286, 0.0899, 0.903], ["O", "8f", 0.2339, 0.3197, 0.7148]], "relaxed_in": "r²SCAN", "starting_structure": "a calculated one from the Materials Project"}, "ground_state": {"method": "r²SCAN", "program": "our DFT code", "energy_above_hull_meV_per_atom": 0, "magnetic_order": "ferromagnetic"}, "notes_on_the_results": {"notes": ["Without any hole, VASP's electrons ended with other moments or a much narrower gap, and so not in the crystal's own state. These numbers are that other state's, and aren't counted as this crystal's values.", "These are the figures that aren't counted. Sr1: 132.44 eV, which is 1.76 lower than in strontium: −3.11 from the level's depth in the ground state, and +1.35 from the screening of the hole. Sr2: 132.51 eV, which is 1.69 lower than in strontium: −3.03 from the level's depth in the ground state, and +1.33 from the screening of the hole. Their mean over the atoms is 132.48 eV, which is 1.72 lower than in strontium: −3.05 from the level's depth in the ground state, and +1.34 from the screening of the hole.", "The spins were started in the crystal's ferromagnetic order. The reference, strontium, is calculated with no moments allowed, so any shift includes what the moments themselves do.", "In r²SCAN, whose gaps are usually too narrow, the hole at Sr1 and Sr2 pulls an empty level down to the valence band, and 0.1 electrons fall into it. That makes the energy less sure than usual. If a real hole does so too, its line has satellites, and this is the energy of its best screened part.", "The remaining notes are on the crystal's structure and ground state.", "The crystal's relaxation began in space group R-3c with 22 atoms in the primitive cell, and didn't keep that symmetry.", "Without a U, the gap in r²SCAN of a compound with moments on an open d shell can be several times too narrow."]}, "run_times": {"this_property": ["Our DFT code, PBEsol+U DFPT permittivity and Born charges with their ground state (44 atoms, 60 k-points, further k-points of its own for the field's response, spin-polarised): 10 min on 16 vCPUs (AMD EPYC).", "pydefect, image-charge correction: 2 s on 4 vCPUs (AMD EPYC).", "Its runs, timed or not, include those on its reference."]}}